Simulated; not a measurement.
{"formula": "Y6Co2Pd", "space_group": "Immm", "property": "magnetic ground state among collinear orders", "method": {"name": "r²SCAN", "program": "dft", "known_error": "On metals of V to Ni other than oxides and halides in our tests, it told rightly whether a magnet has a net moment or is an antiferromagnet in 82 of 96, made strong magnets' net moments 14% too large on average, and gave moments to 13 of 22 that have no magnetic order. Its competing phases and elements may have used any of our builds. Put on one zero, their energies agreed within 0.13 meV per atom in nine of ten, but about one magnetic run in fifty ended in another state."}, "notes": ["The moments are spins alone, and a site's is that within a sphere whose radius is about 0.4 of its atom's shortest bond.", "A label such as Y1 counts that element's sites, in the structure's order.", "The polarisation is averaged over about 0.1 eV.", "Moments that are too large can reverse the polarisation's sign, as they do in iron.", "r²SCAN puts the magnetic metals Cr, Fe and Co too low in energy beside many of their compounds, so one that has been made can seem unstable, most of all where that element is among its competing phases.", "In our tests r²SCAN made most magnetic metals' net moments too large, a few by over half. A weak moment can be several times too large, and even a large one may not be real."], "caution": "Some of these results are doubtful; see the notes after them.", "structure": {"cell": {"a": 9.519, "b": 9.454, "c": 9.746}, "sites": [["Y", "8l", 0, 0.1799, 0.1711], ["Y", "8m", 0.3135, 0, 0.2504], ["Y", "8n", 0.3229, 0.2695, 0], ["Co", "4e", 0.1683, 0, 0], ["Co", "4i", 0, 0, 0.3908], ["Pd", "2b", 0, 0.5, 0.5], ["Pd", "2d", 0.5, 0, 0.5]], "relaxed_in": "r²SCAN", "starting_structure": "a calculated one from the Alexandria database"}, "values": {"magnetic_order": "ferrimagnetic", "kind_of_order_is_decided_in_this_method": false, "net_moment_μB_per_formula_unit": 0.52, "magnetisation_T": 0.028, "site_moments_μB": {"Y1": 0.06, "Y2": 0.04, "Co1": -1.09, "Co2": 1.17, "Pd1": -0.05}, "spin_polarisation_at_fermi_level_percent": 12, "list_of_orders": [{"order": "spins opposed in none of the Co2–Co2 pairs at 2.17 Å, none of the Co1–Co1 pairs at 3.22 Å, none of the Co1–Co2 pairs at 4.08 Å and all at 5.78 Å", "energy_meV_per_magnetic_atom": -20}, {"order": "spins opposed in none of the Co2–Co2 pairs at 2.17 Å, none of the Co1–Co1 pairs at 3.22 Å, all of the Co1–Co2 pairs at 4.08 Å and none at 5.78 Å", "energy_meV_per_magnetic_atom": -13.9}, {"order": "the ground state's order (spins opposed in none of the Co2–Co2 pairs at 2.17 Å, none of the Co1–Co1 pairs at 3.22 Å, all of the Co1–Co2 pairs at 4.08 Å and all at 5.78 Å)", "energy_meV_per_magnetic_atom": -12.1}, {"order": "parallel spins", "energy_meV_per_magnetic_atom": 0}, {"order": "spins opposed in all of the Co2–Co2 pairs at 2.17 Å, none of the Co1–Co1 pairs at 3.22 Å, all of the Co1–Co2 pairs at 4.08 Å and half at 5.78 Å (0.4 to 1.0 μB on Co)", "energy_meV_per_magnetic_atom": 8.0}]}, "ground_state": {"method": "r²SCAN", "program": "dft", "energy_above_hull_meV_per_atom": 44}, "notes_on_the_results": {"notes": ["By their coarse meshes of k-points, the list's energies can be several meV off.", "The magnetic order is undecided, since the lowest states are too close to rank with confidence. One of them has opposed spins and no net moment, and the values are for another. Spins are parallel out to 3.20 Å, and opposed in all of the Co1–Co2 pairs at 4.13 Å and in all at 5.78 Å.", "No state is clearly lower than this one, of those found from 19 collinear starts. The list's distances and energies, per Co, are from rougher runs with fewer k-points, on the structure relaxed from parallel spins. With the two compared states relaxed and with the full k-points, this state lies 22 meV per Co below parallel spins. The list leaves out further states, from +14.6 up."]}}